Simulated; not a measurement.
{"formula": "MoMnFe", "space_group": "Imma", "property": "magnetic ground state among collinear orders", "method": {"name": "r²SCAN", "program": "dft", "known_error": "On metals of V to Ni other than oxides and halides in our tests, it told rightly whether a magnet has a net moment or is an antiferromagnet in 82 of 96, made strong magnets' net moments 14% too large on average, and gave moments to 13 of 22 that have no magnetic order. Its competing phases and elements may have used any of our builds. Put on one zero, their energies agreed within 0.13 meV per atom in nine of ten, but about one magnetic run in fifty ended in another state."}, "notes": ["The moments are spins alone, and a site's is that within a sphere whose radius is about 0.4 of its atom's shortest bond.", "Moments that are too large can reverse the polarisation's sign, as they do in iron.", "r²SCAN puts the magnetic metals Cr, Fe and Co too low in energy beside many of their compounds, so one that has been made can seem unstable, most of all where that element is among its competing phases.", "In our tests r²SCAN made most magnetic metals' net moments too large, a few by over half. A weak moment can be several times too large, and even a large one may not be real."], "caution": "Some of these results are doubtful; see the notes after them.", "values": {"magnetic_order": "ferrimagnetic", "kind_of_order_is_decided_in_this_method": true, "net_moment_μB_per_formula_unit": 1.12, "magnetisation_T": 0.34, "site_moments_μB": {"Mo": -0.09, "Mn": [2.3, -2.93], "Fe": 1.63}, "spin_polarisation_at_fermi_level_percent": -17, "list_of_orders": [{"order": "the ground state's order (spins opposed in none of the Fe–Fe pairs at 2.36 Å, all of the Mn–Mn pairs at 2.37 Å, half of the Fe–Mn pairs at 2.39 Å and all of the Mn–Mn pairs at 4.16 Å)", "energy_meV_per_magnetic_atom": -51}, {"order": "spins opposed in all of the Fe–Fe pairs at 2.36 Å, all of the Mn–Mn pairs at 2.37 Å, half of the Fe–Mn pairs at 2.39 Å and all of the Mn–Mn pairs at 4.16 Å", "energy_meV_per_magnetic_atom": -31}, {"order": "parallel spins (2.3 μB on Fe)", "energy_meV_per_magnetic_atom": 0}, {"order": "Fe opposed to Mn (spins opposed in none of the Fe–Fe pairs at 2.36 Å, none of the Mn–Mn pairs at 2.37 Å, all of the Fe–Mn pairs at 2.39 Å and none of the Mn–Mn pairs at 4.16 Å) (2.1 μB on Fe)", "energy_meV_per_magnetic_atom": 8.4}]}, "structure": {"cell": {"a": 4.741, "b": 4.729, "c": 6.834}, "sites": [["Mo", "4e", 0, 0.25, 0.6241], ["Mn", "4c", 0.25, 0.25, 0.25], ["Fe", "4a", 0, 0, 0]], "relaxed_in": "r²SCAN", "starting_structure": "a calculated one from the Alexandria database"}, "ground_state": {"method": "r²SCAN", "program": "dft", "energy_above_hull_meV_per_atom": 172}, "notes_on_the_results": {"notes": ["By their coarse meshes of k-points, the list's energies can be several meV off.", "The polarisation is averaged over about 0.1 eV, and is negative since it favours the minority spin.", "Spins are opposed in all of the Mn–Mn pairs at 2.37 Å and in half of the Fe–Mn pairs at 2.39 Å.", "This is the lowest state found from 24 collinear starts. The list's distances and energies, per Mn or Fe atom, are from rougher runs with fewer k-points, on one structure close to the final one. With the two compared states relaxed and with the full k-points, this state lies 42 meV per Mn or Fe atom below parallel spins. The list leaves out further states, from +2.0 up.", "In its magnetic order, a distortion strains the crystal by up to 1.1% and shifts atoms by up to 0.01 Å, which is averaged out in the structure that is given."]}}